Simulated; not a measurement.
{"formula": "Sr2Ni2Ga3", "space_group": "C2/m", "property": "optical response and colour of a metal", "method": {"name": "r²SCAN", "program": "dft", "known_error": "In our tests on 21 metals, its reflectance near 633 nm missed the measured one by 4 percentage points in the median, but by 19 to 28 in copper, TiN and AuAl₂, and in an earlier test by 38 in VN."}, "notes": ["The spectrum is that of independent particles, without local fields or spin–orbit coupling. The free electrons' damping isn't calculated, but taken as 0.1 eV. The transitions between bands are smeared by 0.1 eV, and their lifetimes, which would smooth peaks and dips, are left out.", "A reflectance is a flat surface's at normal incidence, and the colour is that of its mirror reflection in daylight. They and ε are means over polarisations. The film is free-standing and has that mean ε, and the sunlight is AM1.5G. The sphere is far smaller than the wavelength, and a value for a range is a mean over photon energy.", "The lowest plasmon is taken as the first energy at which ε₁ rises through zero with an ε₂ under 2, or under 5 if that zero is sharp. The strongest peak of energy loss can lie far higher. Over 8 eV ε₁ often grazes zero, so the plasmon can be many eV wide, and another zero could have counted. Its energy hasn't been tested against measurement."], "values": {"unscreened_plasma_energy_of_free_electrons_eV": 3.71, "least_unscreened_plasma_energy_over_polarisations_eV": 2.98, "polarisation_of_plasmon_and_onset": "in the direction in which the crystal conducts best", "lowest_plasmon_eV": 12.41, "interband_onset_eV": null, "reflectance_percent": {"450 nm": 48, "550 nm": 49, "633 nm": 49, "650 nm": 48}, "permittivity_at_633_nm": {"ε1": 0.64, "ε2": 15}, "interband_ε2": {"0.5 eV": 58, "0.75 eV": 31, "1 eV": 22, "1.25 eV": 19, "1.5 eV": 16, "2 eV": 15, "3 eV": 9.7, "5 eV": 6.2}, "colour_CIELAB": {"L*": 75, "a*": 0, "b*": 1, "C*": 1}, "sunlight_absorbed_by_an_opaque_piece_percent": 45, "daylight_through_a_10_nm_film_percent": 30, "width_of_hyperbolic_range_eV": 0.0, "absorption_of_a_small_sphere_in_water_um2_per_um3": {"400 to 700 nm": 20, "700 to 1350 nm": 7.8}, "mean_interband_ε2_from_800_to_2500_nm": 26}, "structure": {"cell": {"a": 11.1, "b": 4.005, "c": 7.492, "beta": 122.23}, "sites": [["Sr", "4i", 0.3649, 0, 0.24], ["Ni", "4i", 0.3809, 0, 0.8022], ["Ga", "2a", 0, 0, 0], ["Ga", "4i", 0.1596, 0, 0.4377]], "relaxed_in": "r²SCAN", "starting_structure": "a calculated one from the Alexandria database"}, "ground_state": {"method": "r²SCAN", "program": "dft", "energy_above_hull_meV_per_atom": 63, "magnetic_order": "none"}, "notes_on_the_results": {"notes": ["The free electrons' plasma energy is 3.71 eV (4.4 along b, 3.6 at 49° from c and 3.0 at 17° from a). The plasmon is given for light polarised in the direction in which the crystal conducts best. With the transitions between bands, the lowest plasmon lies at 12.41 eV, where that polarisation's ε₁ rises through zero and ε₂, with the free electrons' part, is 0.52.", "For light polarised in the direction in which the crystal conducts best, the ε₂ of the transitions between bands is already over 1 at 0.3 eV, the lowest energy that is looked at, so no onset is given. A clear window, in which it stays under 1 just above the plasmon, is looked for only where the plasmon lies under 5 eV.", "At 633 nm, by axis, ε is −3.8 + 16i along b, 1.4 + 11i along a and 4.3 + 19i perpendicular to the ab plane. Depending on the polarisation, the reflectance runs from 41 to 55%, a contrast of 15 points by the unrounded values.", "The absorption of a small sphere of it in water has no strong, clear peak between 0.5 and 5 eV, but rises to 72 μm² per μm³ by 5 eV. The sphere's plasmon needs ε₁ near −3.5 and a small ε₂.", "From 1.01 eV to 6.53 eV, ε₁ is negative for one polarisation and positive for another. But to count as hyperbolic it has to be larger in size than ε₂ in both, and no such range is 0.05 eV wide. Within that stretch it comes nearest at 4.48 eV, where ε is −3.8 + 6.5i at 51° from c and 2.2 + 5.8i at 19° from a."]}, "run_times": {"this_property": ["r²SCAN single point with independent-particle optics (7 atoms, 450 k-points, 110 bands, k·p interpolation between the k-points): 1.9 min on 4 vCPUs (AMD EPYC)."]}}